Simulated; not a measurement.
{"series": "Au through monolayer 1H-WSe₂ with no defect, under biaxial tension", "what_changes": "the strain", "about": "These values are gathered from the members' own records, and the series may have further members that aren't given here. A pair of members is compared in the methods that have both. The methods disagree on it if two put it in opposite orders, each by more than any stated margin, and it's otherwise too close to tell if one is within that margin. Signs are counted likewise. A percentage is null where the mean size is within the margin. Agreement between methods doesn't show that they're right.", "quantities": [{"quantity": "the barrier for one neutral atom to pass through, from where it lands on the upper face (0 where it falls into the opening; a low one can hide a deep trap, as it leaves out the energy to get away), in eV", "methods_and_checks": ["Plane-wave PAW DFT in our DFT code, on a neutral, free-standing sheet. r²SCAN+rVV10 (in TaS₂ and NbS₂, rev-vdW-DF2) relaxed the minima and paths, which the learned potential PET-MAD-S 1.6 proposed, and the other functionals are single points at its structures. The barriers are unchecked, as we found no measured one for a metal's passage through a known opening. Against related measurements, mostly on supported sheets or bulk crystals, r²SCAN+rVV10 missed two of our marks. Taking a top under the free atom's energy plus 0.3 eV as passable, it gave 4 of 5 reported outcomes (3 of them inferred with DFT's help), but not the only one that was blocked, Au at bilayer silica. For K on graphene it gave a binding 46% (0.46 eV) stronger, and a height just over 7% lower, than those on graphite, against marks of 25% and 7%. It met our marks on 6 bond lengths in graphene's holes (1.2% off on average; 4 are EXAFS fits of N-doped carbon powders) and on adatoms' sites and magnetism (5 of 6 right, but not Co's site). The search can miss a lower path or minimum. A second one, with other random starts and twice the effort, moved 5 of 58 random cases' barriers by over 0.1 eV: one down by 0.4 eV (53%), and four up by 8 to 14%. Another learned potential led DFT to a barrier over 0.1 eV lower in 2 of 27 (by 4 to 5%), and to such a deeper minimum in 1 of 28 (by 7% of its binding). Cells about twice as large moved 10 barriers by 0.05 eV on average (1.5% of their mean, but 45% of the smallest), and their binding energies by up to 7%, though the cases that depend most on the k-mesh weren't among them. In 4 cases VASP, on the same structures, differed by up to 0.02 eV in the barrier (at most 8%) and up to 0.13 eV in the binding energy (29% of that one)."], "members": [{"member": "0%", "r²SCAN+rVV10": 4.33, "HSE06+rVV10": 4.18, "rev-vdW-DF2": 4.55, "RPBE": 5.22}, {"member": "2%", "r²SCAN+rVV10": 2.91, "HSE06+rVV10": 2.66, "rev-vdW-DF2": 3.2, "RPBE": 3.84}, {"member": "4%", "r²SCAN+rVV10": 2.04, "HSE06+rVV10": 2.0, "rev-vdW-DF2": 2.27, "RPBE": 2.63}, {"member": "6%", "r²SCAN+rVV10": 1.18, "HSE06+rVV10": 1.09, "rev-vdW-DF2": 1.46, "RPBE": 1.97}], "agreement": {"margin": 0.1, "all methods": {"on_each_member's_sign": {"agree": 4, "disagree": 0}, "on_each_pair's_order": {"agree": 6, "disagree": 0}}, "HSE06+rVV10 against r²SCAN+rVV10": {"on_each_member's_sign": {"agree": 4, "disagree": 0}, "on_each_pair's_order": {"agree": 6, "disagree": 0}, "mean_difference": -0.133, "mean_absolute_difference_as_percent_of_the_mean_size": 5.1, "mean_absolute_difference_in_changes_between_members_as_percent_of_their_mean_size": 6.7}, "rev-vdW-DF2 against r²SCAN+rVV10": {"on_each_member's_sign": {"agree": 4, "disagree": 0}, "on_each_pair's_order": {"agree": 6, "disagree": 0}, "mean_difference": 0.255, "mean_absolute_difference_as_percent_of_the_mean_size": 9.8, "mean_absolute_difference_in_changes_between_members_as_percent_of_their_mean_size": 2.5}, "RPBE against r²SCAN+rVV10": {"on_each_member's_sign": {"agree": 4, "disagree": 0}, "on_each_pair's_order": {"agree": 6, "disagree": 0}, "mean_difference": 0.8, "mean_absolute_difference_as_percent_of_the_mean_size": 30.6, "mean_absolute_difference_in_changes_between_members_as_percent_of_their_mean_size": 10.9}}}, {"quantity": "the atom's binding energy in the deepest minimum that was found at the opening with the sheet's atoms in their places, from the free atom (positive where it binds), in eV", "methods_and_checks": ["Plane-wave PAW DFT in our DFT code, on a neutral, free-standing sheet. r²SCAN+rVV10 (in TaS₂ and NbS₂, rev-vdW-DF2) relaxed the minima and paths, which the learned potential PET-MAD-S 1.6 proposed, and the other functionals are single points at its structures. The barriers are unchecked, as we found no measured one for a metal's passage through a known opening. Against related measurements, mostly on supported sheets or bulk crystals, r²SCAN+rVV10 missed two of our marks. Taking a top under the free atom's energy plus 0.3 eV as passable, it gave 4 of 5 reported outcomes (3 of them inferred with DFT's help), but not the only one that was blocked, Au at bilayer silica. For K on graphene it gave a binding 46% (0.46 eV) stronger, and a height just over 7% lower, than those on graphite, against marks of 25% and 7%. It met our marks on 6 bond lengths in graphene's holes (1.2% off on average; 4 are EXAFS fits of N-doped carbon powders) and on adatoms' sites and magnetism (5 of 6 right, but not Co's site). The search can miss a lower path or minimum. A second one, with other random starts and twice the effort, moved 5 of 58 random cases' barriers by over 0.1 eV: one down by 0.4 eV (53%), and four up by 8 to 14%. Another learned potential led DFT to a barrier over 0.1 eV lower in 2 of 27 (by 4 to 5%), and to such a deeper minimum in 1 of 28 (by 7% of its binding). Cells about twice as large moved 10 barriers by 0.05 eV on average (1.5% of their mean, but 45% of the smallest), and their binding energies by up to 7%, though the cases that depend most on the k-mesh weren't among them. In 4 cases VASP, on the same structures, differed by up to 0.02 eV in the barrier (at most 8%) and up to 0.13 eV in the binding energy (29% of that one)."], "members": [{"member": "0%", "r²SCAN+rVV10": 0.95, "HSE06+rVV10": 0.81, "rev-vdW-DF2": 0.86, "RPBE": 0.25}, {"member": "2%", "r²SCAN+rVV10": 0.96, "HSE06+rVV10": 0.82, "rev-vdW-DF2": 0.87, "RPBE": 0.26}, {"member": "4%", "r²SCAN+rVV10": 0.98, "HSE06+rVV10": 0.83, "rev-vdW-DF2": 0.88, "RPBE": 0.27}, {"member": "6%", "r²SCAN+rVV10": 1.0, "HSE06+rVV10": 0.85, "rev-vdW-DF2": 0.9, "RPBE": 0.28}], "agreement": {"margin": 0.1, "all methods": {"on_each_member's_sign": {"agree": 4, "disagree": 0}, "on_each_pair's_order": {"agree": 0, "disagree": 0, "too_close_to_tell": 6}}, "HSE06+rVV10 against r²SCAN+rVV10": {"on_each_member's_sign": {"agree": 4, "disagree": 0}, "on_each_pair's_order": {"agree": 0, "disagree": 0, "too_close_to_tell": 6}, "mean_difference": -0.145, "mean_absolute_difference_as_percent_of_the_mean_size": 14.9, "mean_absolute_difference_in_changes_between_members_as_percent_of_their_mean_size": null}, "rev-vdW-DF2 against r²SCAN+rVV10": {"on_each_member's_sign": {"agree": 4, "disagree": 0}, "on_each_pair's_order": {"agree": 0, "disagree": 0, "too_close_to_tell": 6}, "mean_difference": -0.095, "mean_absolute_difference_as_percent_of_the_mean_size": 9.8, "mean_absolute_difference_in_changes_between_members_as_percent_of_their_mean_size": null}, "RPBE against r²SCAN+rVV10": {"on_each_member's_sign": {"agree": 4, "disagree": 0}, "on_each_pair's_order": {"agree": 0, "disagree": 0, "too_close_to_tell": 6}, "mean_difference": -0.708, "mean_absolute_difference_as_percent_of_the_mean_size": 72.8, "mean_absolute_difference_in_changes_between_members_as_percent_of_their_mean_size": null}}}]}